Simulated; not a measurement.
{"material": "amorphous Co₅₆P₁₉Ge₁₄Zr₁₁", "nominal_atomic_percent": {"Co": 56.0, "Ge": 14.0, "P": 19.0, "Zr": 11.0}, "how_its_cells_were_made": "The learned potential PET-OMat-S 1.0 cooled 4 melts of about 100 atoms (starting temperature 1900 to 2100 K) at 21 to 23 K/ps, with its pressure corrected to DFT's, to 45% of their starting temperature, and then to 300 K in a few ps. VASP, in r²SCAN at one k-point, with collinear spin from a ferromagnetic start, then relaxed each glass's atoms and volume at 0 K. So fast a quench leaves more disorder than a real glass has, and the composition may really crystallise or unmix.", "cell": "Number 1 of 4. One cell's values scatter about the glass's.", "atoms_in_the_cell": {"Co": 55, "Ge": 14, "P": 19, "Zr": 11}, "structure": {"method": "A learned potential's quench, relaxed in r²SCAN by VASP.", "cubic_cell_side_angstrom": 10.82, "positions_angstrom": {"Co": [[1.49, 5.54, 4.89], [2.71, 9.24, 10.15], [1.99, 5.7, 2.08], [5.46, 8.33, 7.5], [3.81, 6.64, 10.65], [0.32, 10.65, 9.34], [8.31, 0.83, 4.02], [5.64, 8.19, 10.01], [1.26, 7.66, 6.76], [6.43, 2.08, 5.57], [5.31, 6.99, 4.99], [5.22, 4.24, 5.13], [1.76, 2.92, 1.33], [0.47, 7.89, 9.17], [0.43, 9.43, 0.57], [7.92, 9.6, 7.45], [2.39, 9.11, 4.58], [3.79, 2.23, 0.43], [1.41, 5.43, 10.27], [9.49, 7.61, 7.14], [4.78, 1.14, 9.08], [9.67, 1.95, 9.55], [9.72, 5.04, 4.4], [4.03, 3.91, 2.8], [9.7, 4.54, 9.55], [6.79, 4.55, 8.93], [8.6, 3.19, 5.79], [0.33, 3.22, 5.73], [5.74, 0.33, 3.73], [2.93, 3.08, 5.18], [7.33, 1.04, 10.67], [0.02, 9.04, 5.38], [2.97, 8.46, 1.95], [2.16, 0.24, 1.11], [3.36, 1.59, 2.74], [7.3, 9.3, 3.13], [7.16, 9.26, 0.77], [8.75, 7.55, 4.55], [6.54, 9.15, 5.32], [3.45, 7.46, 6.43], [6.85, 6.89, 2.91], [4.84, 8.82, 3.51], [5.53, 5.88, 7.1], [5.81, 2.1, 1.84], [7.37, 7.08, 8.46], [9.39, 10.41, 2.1], [8.7, 2.03, 1.71], [1.04, 2.0, 7.98], [7.34, 5.56, 5.15], [6.65, 10.1, 9.28], [3.5, 0.59, 5.13], [8.94, 8.66, 9.63], [5.42, 10.74, 6.98], [10.16, 6.77, 0.47], [8.79, 5.21, 7.21]], "Ge": [[3.54, 4.55, 0.68], [10.77, 1.14, 0.83], [5.74, 2.86, 10.28], [1.62, 7.45, 0.48], [0.92, 3.25, 9.91], [5.25, 7.75, 1.43], [1.48, 3.74, 3.47], [2.66, 7.14, 8.69], [3.03, 6.97, 3.87], [3.37, 5.11, 6.26], [4.39, 2.03, 6.91], [8.09, 3.46, 10.79], [9.76, 2.65, 3.82], [2.48, 1.04, 9.67]], "P": [[5.27, 5.54, 3.4], [6.76, 4.05, 6.71], [10.59, 6.68, 5.51], [7.25, 0.42, 2.01], [9.86, 3.18, 7.66], [8.83, 10.81, 9.21], [4.38, 9.33, 5.61], [8.88, 6.16, 2.68], [9.44, 6.54, 9.06], [7.34, 7.42, 6.33], [10.73, 9.31, 7.61], [3.21, 10.32, 3.03], [7.39, 0.23, 5.87], [9.36, 9.72, 4.1], [1.66, 1.45, 5.96], [4.48, 9.82, 8.97], [9.22, 8.66, 0.95], [5.42, 6.18, 9.24], [4.88, 2.36, 4.09]], "Zr": [[9.96, 0.72, 6.55], [2.41, 10.11, 7.35], [0.33, 7.75, 3.03], [3.72, 4.07, 8.79], [7.27, 1.87, 8.1], [4.79, 10.6, 0.81], [7.52, 6.37, 0.27], [7.29, 3.8, 3.2], [0.77, 0.47, 3.64], [10.32, 4.22, 1.44], [0.83, 5.14, 7.59]]}}, "density": {"method": "The volume that VASP's r²SCAN gave after the learned potential's quench.", "known_error": "Against 31 measured amorphous metals it was 3% high on average, and its root-mean-square error in a change was 9%.", "g_per_cm3": 7.67}}